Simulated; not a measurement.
{"formula": "Sc2ZnAl3", "space_group": "R-3m", "property": "relaxed structure and formation energy", "method": {"name": "r²SCAN", "program": "dft", "known_error": "On alloys and other crystals with few anions or none in our tests, it missed measured formation enthalpies by 0.05 eV per atom and volumes by 1.5% on average. Its competing phases and elements may have used any of our builds. Put on one zero, their energies agreed within 0.13 meV per atom in nine of ten, but about one magnetic run in fifty ended in another state."}, "notes": ["A learned potential took the relaxation's first steps, and DFT finished it. No distortion of lower symmetry was looked for, except any that an order of spins or orbitals brings, so the crystal may be unstable against one.", "The hull is built from a list of measured and predicted phases of these elements, in the same method. Most of those were relaxed by a learned potential and then loosely by DFT, which in a few left the potential's cell as it was.", "In our tests the cohesive energies of 22 transition metals missed by 0.4 eV per atom on average, and a compound carries its elements' errors in proportion.", "The states at the Fermi level are averaged over about 0.1 eV.", "The formation energy is relative to hcp Sc (ferromagnetic in r²SCAN, unlike the real metal; the moments lower that metal by about 40 meV per Sc atom), hcp Zn and fcc Al."], "caution": "Some of these results are doubtful; see the notes after them.", "structure": {"cell": {"a": 5.347, "c": 12.776}, "sites": [["Sc", "6c", 0, 0, 0.3757], ["Zn", "3a", 0, 0, 0], ["Al", "9d", 0.5, 0, 0.5]], "relaxed_in": "r²SCAN", "before_relaxation": {"source": "a guess, made by putting other elements into another crystal's structure, and relaxing or resizing it with learned potentials", "space_group": "R-3m", "cell": {"a": 5.314, "c": 12.759}, "sites": [["Sc", "6c", 0, 0, 0.3752], ["Zn", "3a", 0, 0, 0], ["Al", "9d", 0.5, 0, 0.5]]}}, "values": {"formation_energy_eV_per_atom": -0.508, "energy_above_hull_meV_per_atom": 2, "cohesive_energy_eV_per_atom": 3.89, "band_gap_eV": 0.0, "states_at_fermi_level_per_eV_per_atom": 0.6, "unenhanced_sommerfeld_coefficient_mJ_per_K2_per_mol_of_atoms": 1.41, "density_g_per_cm3": 3.72, "volume_Å3_per_atom": 17.57, "magnetic_order": "ferromagnetic", "kind_of_order_is_decided_in_this_method": false, "net_moment_μB_per_formula_unit": 0.42, "dimensions_of_bonding": 3, "is_polar": false, "nearest_neighbours_Å": {"Zn–Al": 2.63, "Sc–Al": 3.08}, "neighbours": {"Sc": "9 Al (3 at 3.08 and 6 at 3.11 Å), 3 Zn at 3.13 Å and 4 Sc (1 at 3.18 and 3 at 3.27 Å)", "Zn": "6 Al at 2.63 Å and 6 Sc at 3.13 Å [icosahedron]", "Al": "2 Zn at 2.63 Å, 4 Al at 2.67 Å and 6 Sc (2 at 3.08 and 4 at 3.11 Å) [icosahedron]"}, "lowest_mixture_of_other_formulas": [{"formula": "ScAl2", "space_group": "Fd-3m", "share_of_atoms": 0.5, "formation_energy_eV_per_atom": -0.53, "structure_is_from": "the Materials Project"}, {"formula": "ScZnAl", "space_group": "P6_3mc", "share_of_atoms": 0.5, "formation_energy_eV_per_atom": -0.489, "structure_is_from": "our own calculations"}], "energy_above_that_mixture_meV_per_atom": 2}, "notes_on_the_results": {"notes": ["Learned potentials relaxed some other structures of this formula and put them higher, and DFT didn't calculate them, so one may still be lower. The nearest is in space group Fmmm, and is estimated to lie about 20 meV per atom higher.", "The relaxed crystal is itself among the listed phases, one built by analogy with a form of Zr₂ZnAl₃.", "The magnetic order is undecided, since the lowest states are too close to rank with confidence. DFT often gives a metal weak moments that the real one lacks, so this one's may not be real."]}, "run_times": {"relaxation_and_ground_state": ["The learned potential PET-MAD, first guess at the structure, which DFT may not use (6 atoms): 8 s on 4 vCPUs (AMD EPYC).", "r²SCAN single point, 11 runs: from 6 s (6 atoms, 108 k-points, spin-polarised) to 24 s (6 atoms, 7×7×7 k-mesh, spin-polarised, light settings) on 4 vCPUs (AMD EPYC), summing to 2.4 min.", "r²SCAN single point, 4 runs (12 atoms, spin-polarised, light settings): from 8 s (200 k-points) to 17 s (216 k-points) on 16 vCPUs (AMD EPYC), summing to 46 s.", "r²SCAN relaxation, 3 runs (6 atoms): from 7 s (7×7×7 k-mesh, spin-polarised, 5 steps) to 12 s (1,024 k-points, spin-polarised, 4 steps) on 16 vCPUs (AMD EPYC), summing to 27 s.", "r²SCAN single point with band energies (6 atoms, 1,024 k-points, bands at 247 k-points, spin-polarised): 13 s on 16 vCPUs (AMD EPYC).", "Together these used 33 vCPU-minutes."]}}